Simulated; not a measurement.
{"formula": "CsMnBr3", "space_group": "R-3m", "property": "refractive index and optical absorption", "method": {"name": "r²SCAN+U+rVV10 by independent particles, moved to HSE06's gap, without excitons, local fields, phonons or spin–orbit coupling", "program": "dft", "known_error": "We have no test on magnets, and in our tests on 54 other crystals with direct gaps over 1.2 eV, it missed the refractive index measured below the gap by 3% on average."}, "notes": ["In a magnet one shift for all transitions is crude, and those within an ion's own shell, which colour many such crystals, are missing.", "The onsets share the error of HSE06's gap. We have no test on such salts of divalent manganese, and in our tests on ten ionic halides without moments, to which it gave 4 to 6 eV, HSE06 was 1.1 to 2.6 eV narrower than the measured band gap.", "The remaining notes are on the crystal's structure and ground state.", "In our tests on five chlorides and bromides, the gap in r²SCAN with a U was up to 1.5 eV too narrow.", "r²SCAN+U+rVV10 can choose the wrong magnetic order, or give one to a crystal that really has none."], "values": {"refractive_index_at_long_wavelengths": 1.85, "electronic_permittivity": 3.44, "refractive_index_at_589_nm": 1.9, "refractive_index_at_589_nm_by_polarisation": {"across c": 1.89, "along c": 1.9}, "birefringence_at_long_wavelengths": 0.012, "birefringence_at_589_nm": 0.013, "abbe_number": 30, "onset_of_direct_absorption_at_1_per_μm_eV": 4.71, "onset_above_band_gap_eV": 0.08, "onset_of_direct_absorption_at_10_per_μm_eV": 5.12, "direct_absorption_at_589_nm_per_μm": 0, "efficiency_of_an_ideal_solar_cell_0.5_μm_thick_by_direct_absorption_percent": 0.0}, "structure": {"cell": {"a": 7.599, "c": 28.698}, "sites": [["Cs", "3a", 0, 0, 0], ["Cs", "6c", 0, 0, 0.2217], ["Mn", "3b", 0, 0, 0.5], ["Mn", "6c", 0, 0, 0.3863], ["Br", "9e", 0.5, 0, 0], ["Br", "18h", 0.1628, 0.8372, 0.5565]], "relaxed_in": "r²SCAN+U+rVV10 (U = 1.7 eV on Mn)", "starting_structure": "a calculated one from the Open Quantum Materials Database"}, "ground_state": {"method": "r²SCAN+U+rVV10", "program": "dft", "energy_above_hull_meV_per_atom": 6, "magnetic_order": "antiferromagnetic"}, "notes_on_the_results": {"notes": ["Every transition is moved up by 0.62 eV, which makes the least direct gap 4.64 eV, as in HSE06. That is also its band gap.", "The transition across r²SCAN+U+rVV10's least direct gap is forbidden or nearly so: its Kane energy 2|p|²/m is under 0.01 eV. The first transition at that point whose mean Kane energy is 1 eV or more lies 0.74 eV higher.", "Some polarisation reaches 1 per μm at 4.70 eV, and at 4.84 eV all of them do, a spread of 0.14 eV. By axis, it is first reached at 4.70 eV across c and 4.84 eV along c.", "Up to 12 eV, the mean ε₂, smoothed by 0.1 eV, has peaks of 3.2 at 5.8 eV, 5.0 at 7.6 eV and 4.6 at 8.8 eV.", "The remaining notes are on the crystal's structure and ground state.", "The crystal lies 6 meV per atom above another structure of this formula, a measured one (COD 1532232) in space group P6_3/mmc."]}, "run_times": {"this_property": ["HSE06 single point with band energies (30 atoms, 16 k-points, bands at 2 k-points, spin-polarised): 88 s on 32 vCPUs (Intel Xeon).", "r²SCAN+U+rVV10 single point with independent-particle optics (30 atoms, 49 k-points, 330 bands, k·p interpolation between the k-points, spin-polarised): 2.8 min on 16 vCPUs (Intel Xeon).", "r²SCAN+U+rVV10 single point with independent-particle optics (30 atoms, 49 k-points, 1 k-point for the optics, 108 empty bands, spin-polarised): 87 s on 16 vCPUs (Intel Xeon).", "Together these used 1.9 vCPU-hours."]}}